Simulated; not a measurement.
{"formula": "LaNi4Al6", "space_group": "P-6m2", "property": "optical response and colour of a metal", "method": {"name": "r²SCAN", "program": "dft", "known_error": "In our tests on 21 metals, its reflectance near 633 nm missed the measured one by 4 percentage points in the median, but by 19 to 28 in copper, TiN and AuAl₂, and in an earlier test by 38 in VN."}, "notes": ["The spectrum is that of independent particles, without local fields or spin–orbit coupling. The free electrons' damping isn't calculated, but taken as 0.1 eV. The transitions between bands are smeared by 0.1 eV, and their lifetimes, which would smooth peaks and dips, are left out.", "A reflectance is a flat surface's at normal incidence, and the colour is that of its mirror reflection in daylight. They and ε are means over polarisations. The film is free-standing and has that mean ε, and the sunlight is AM1.5G. The sphere is far smaller than the wavelength, and a value for a range is a mean over photon energy. The dip is the lowest clear local minimum from 390 to 750 nm, and its place is only rough.", "r²SCAN misplaces the f levels of La, so the transitions from or to them are unreliable.", "The lowest plasmon is taken as the first energy at which ε₁ rises through zero with an ε₂ under 2, or under 5 if that zero is sharp. The strongest peak of energy loss can lie far higher. Over 8 eV ε₁ often grazes zero, so the plasmon can be many eV wide, and another zero could have counted. Its energy hasn't been tested against measurement."], "structure": {"cell": {"a": 6.93, "c": 3.969}, "sites": [["La", "1a", 0, 0, 0], ["Ni", "1c", "1/3", "2/3", 0], ["Ni", "3k", 0.7884, 0.2116, 0.5], ["Al", "3j", 0.533, 0.467, 0], ["Al", "3k", 0.2036, 0.7964, 0.5]], "relaxed_in": "r²SCAN", "starting_structure": "a calculated one from the Alexandria database"}, "values": {"unscreened_plasma_energy_of_free_electrons_eV": 4.36, "least_unscreened_plasma_energy_over_polarisations_eV": 3.46, "polarisation_of_plasmon_and_onset": "along c", "lowest_plasmon_eV": 15.44, "interband_onset_eV": null, "reflectance_percent": {"450 nm": 47, "550 nm": 53, "633 nm": 58, "650 nm": 58}, "permittivity_at_633_nm": {"ε1": -4.1, "ε2": 20}, "dip_in_reflectance": {"wavelength_nm": 440, "reflectance_percent": 46}, "interband_ε2": {"0.5 eV": 106, "0.75 eV": 53, "1 eV": 25, "1.25 eV": 26, "1.5 eV": 22, "2 eV": 19, "3 eV": 15, "5 eV": 8.8}, "plasmonic_quality_−ε1/ε2_at_633_nm": 0.21, "colour_CIELAB": {"L*": 78, "a*": 2, "b*": 6, "C*": 7}, "sunlight_absorbed_by_an_opaque_piece_percent": 39, "daylight_through_a_10_nm_film_percent": 27, "width_of_hyperbolic_range_eV": 0.0, "absorption_of_a_small_sphere_in_water_um2_per_um3": {"400 to 700 nm": 16, "700 to 1350 nm": 5.3}, "mean_interband_ε2_from_800_to_2500_nm": 40}, "ground_state": {"method": "r²SCAN", "program": "dft", "energy_above_hull_meV_per_atom": 65, "magnetic_order": "none"}, "notes_on_the_results": {"notes": ["The free electrons' plasma energy is 4.36 eV (3.5 across c and 5.8 along c). The plasmon is given for light polarised along c, where the crystal conducts best. That polarisation's ε₁ first rises through zero at 2.53 eV, but with an ε₂ of 12 that is too damped to count as a plasmon. The lowest zero that is sharp, or has little loss, is the plasmon at 15.44 eV.", "For light polarised along c, the ε₂ of the transitions between bands is already over 1 at 0.3 eV, the lowest energy that is looked at, so no onset is given. A clear window, in which it stays under 1 just above the plasmon, is looked for only where the plasmon lies under 5 eV.", "The absorption of a small sphere of it in water has no strong, clear peak between 0.5 and 5 eV, but rises to 60 μm² per μm³ by 5 eV. The sphere's plasmon needs ε₁ near −3.5 and a small ε₂.", "From 2.54 eV to 2.76 eV, ε₁ is negative for one polarisation and positive for another, and that is the widest of several such stretches. But to count as hyperbolic it has to be larger in size than ε₂ in both, and no such range is 0.05 eV wide. Within that stretch it comes nearest at 2.61 eV, where ε is −0.94 + 15i across c and 0.78 + 12i along c."]}, "run_times": {"this_property": ["r²SCAN single point with independent-particle optics (11 atoms, 539 k-points, 83 empty bands, k·p interpolation between the k-points): 14 min on 4 vCPUs (AMD EPYC)."]}}